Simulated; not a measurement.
{"formula": "TiO2", "space_group": "P2_1/c", "property": "point defect", "of": {"defect": "Ga on Ti's site"}, "method": {"name": "HSE06 supercell at one k-point, with the atoms held where r²SCAN left them after a search in PBEsol, and corrected for its size", "program": "VASP 6.6.1, with our DFT code for the band gap and the permittivities, and pydefect 0.10.1 for the correction", "known_error": "Only two deep acceptors' levels were checked, which were 0.06 and 0.13 eV deeper than measured; it binds localised holes less deeply than our study in r²SCAN, by up to 2 eV in the widest gaps."}, "notes": ["Charges from +1 to −1 were calculated, in a supercell of 96 atoms whose images lie 10.1 Å apart. There, at one mean-value k-point, away from Γ, VASP relaxed nine defect structures with PBEsol, and then, with r²SCAN, the best at each charge that the defect held. A relaxation stops, often at its first step in the second functional, once it is predicted to gain under 4 meV more in the first or 8 meV in the second, and that gain is counted. One that runs out of steps may have up to 50 meV left. The size correction (after Kumagai and Oba) uses a static permittivity of 21 to 30 by axis.", "This Ga has no valence electron left to give once the defect's charge is −1, so at +1 the further holes are on the host's atoms. Only the nearest neighbours are listed, so longer bonds may be left out.", "The remaining notes are on the crystal's structure and ground state.", "The gap in r²SCAN is typically 20 to 30% too narrow, by our tests."], "caution": "Some of these results are doubtful; see the notes after them.", "values": {"host_band_gap_eV": 3.84, "stable_charges": [1, 0, -1], "transition_levels": [{"charges": "+1/0", "above_valence_band_eV": 0.52, "below_conduction_band_eV": 3.31}, {"charges": "0/-1", "above_valence_band_eV": 0.58, "below_conduction_band_eV": 3.25}]}, "structure": {"cell": {"a": 4.804, "b": 4.866, "c": 5.04, "beta": 99.87}, "sites": [["Ti", "4e", 0.223, 0.0545, 0.2855], ["O", "4e", 0.0537, 0.742, 0.5366], ["O", "4e", 0.4365, 0.1777, 0.6477]], "relaxed_in": "r²SCAN", "starting_structure": "a calculated one from the Materials Project"}, "ground_state": {"method": "r²SCAN", "program": "our DFT code", "energy_above_hull_meV_per_atom": 41, "magnetic_order": "none"}, "notes_on_the_results": {"notes": ["VASP then ran HSE06 on four of the defect's structures and on the perfect cell, with the atoms held. Those are the states that were stable in r²SCAN or might become so, and the hybrid hasn't tested any other charge. The valence-band top is the perfect cell's highest level, moved by r²SCAN's step from its k-point to the true top, and the gap of 3.8 eV is HSE06's by our DFT code.", "As the Fermi level rises through the gap, the defect's charge goes from +1 to 0, then −1. (+1/0) lies 0.52 eV above the valence-band top and 3.31 eV below the conduction-band bottom. (0/−1) lies 0.58 eV above the valence-band top and 3.25 eV below the conduction-band bottom.", "Counting from the valence-band top, the study from r²SCAN's energies, in the same gap, has (+1/0) at 0.40 eV; (0/−1) at 0.44 eV. That study's energy at a charge of 0 isn't plain r²SCAN's, whose self-interaction tends to spread a carrier. The trapped hole's energy is taken from its orbital, as calculated in the same structure without that carrier.", "At a charge of −1, it has 6 O at 1.93 to 2.13 Å, where Ti had 7 O at 1.86 to 2.22 Å (of which 1 O is now 2.36 Å away). At a charge of 0, with one unpaired electron and 63% of the atoms' spin on one O, it has 6 O at 1.92 to 2.07 Å, where Ti had 7 O at 1.86 to 2.22 Å (of which 1 O is now 2.46 Å away). At a charge of +1, it has 7 O at 1.93 to 2.14 Å, where Ti had 7 O at 1.86 to 2.22 Å, and lies 0.3 Å off the site, and two O have formed a bond of 1.52 Å.", "At a charge of +1, HSE06 leaves a force of 1.0 eV/Å, net of any in the perfect cell, on an atom, so that state might gain up to some tenths of an eV by relaxing. With self-interaction taken out, the study in r²SCAN traps a hole 0.44 eV from the valence-band top, at a charge of 0. Methods can differ by half an eV or more on such a carrier, even on one structure.", "The charge 0 is stable by only 0.03 eV, which is within this method's error, so it may not be stable at all. In such a compound of Ti, HSE06's gap may be too wide as well as too narrow, and the levels' depths err with it.", "The remaining notes are on the crystal's structure and ground state.", "The crystal lies 41 meV per atom above another structure of this formula, a measured one (COD 7206075) in space group I4_1/amd.", "Another structure of this formula, a measured one (COD 9001681) in space group P4_2/mnm, lies 27 meV per atom below the crystal."]}, "run_times": {"this_property": ["Our DFT code, r²SCAN single point (12 atoms, 90 k-points): 7 s on 4 vCPUs (AMD EPYC).", "Our DFT code, HSE06 single point with band energies (12 atoms, 90 k-points, bands at 5 k-points): 59 s on 16 vCPUs (AMD EPYC).", "Our DFT code, r²SCAN single point with band energies (12 atoms, 160 k-points, bands at 4 k-points): 10 s on 4 vCPUs (AMD EPYC).", "Our DFT code, r²SCAN DFPT Γ-point phonons, permittivity and Born charges with their ground state (12 atoms, 126 k-points, further k-points of its own for the field's response): 22 s on 16 vCPUs (AMD EPYC).", "pydefect, finite-size charge corrections, 19 runs: 2 to 4 s each on 4 vCPUs (AMD EPYC), summing to 51 s.", "Its runs, timed or not, include those on the perfect crystal, and the semilocal search for the defect's structures."]}}